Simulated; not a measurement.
{"formula": "NaCePdSe3", "space_group": "P2_1/m", "property": "magnetic ground state among collinear orders", "method": {"name": "r²SCAN+rVV10", "program": "dft", "known_error": "On compounds of Ce, Yb and the actinides in our tests, it told rightly whether a magnet has a net moment or is an antiferromagnet in 29 of 41, and gave moments to 30 of 43 that have no magnetic order. Its competing phases and elements may have used any of our builds. Put on one zero, their energies agreed within 0.13 meV per atom in nine of ten, but about one magnetic run in fifty ended in another state."}, "notes": ["r²SCAN leaves the 4f electron of trivalent Ce at the Fermi level, which can make an insulator a metal. A partly filled 4f shell has several states in r²SCAN, and a calculation can end in one that is up to 0.1 eV per atom above the lowest."], "structure": {"cell": {"a": 8.134, "b": 4.189, "c": 9.098, "beta": 102.3}, "sites": [["Na", "2e", 0.1878, 0.25, 0.2246], ["Ce", "2e", 0.686, 0.25, 0.1669], ["Pd", "2e", 0.0976, 0.25, 0.5675], ["Se", "2e", 0.0912, 0.25, 0.861], ["Se", "2e", 0.5637, 0.25, 0.8388], ["Se", "2e", 0.7688, 0.25, 0.4873]], "relaxed_in": "r²SCAN+rVV10", "starting_structure": "a calculated one from the Alexandria database"}, "values": {"magnetic_order": "none", "kind_of_order_is_decided_in_this_method": true, "net_moment_μB_per_formula_unit": 0.0}, "ground_state": {"method": "r²SCAN+rVV10", "program": "dft", "energy_above_hull_meV_per_atom": 130}, "notes_on_the_results": {"notes": ["No lower state came from starting with parallel or opposed spins."]}}